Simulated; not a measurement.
{"formula": "YAuIn", "space_group": "P6_3/mmc", "property": "Mössbauer parameters", "of": {"nucleus": "197Au"}, "method": {"name": "r²SCAN", "program": "dft", "known_error": "Those of linear gold(I) were 11 to 38% too small, and those of square-planar gold(III) up to 1.9 mm/s off, most of all where the measured one is near zero."}, "notes": ["Spin–orbit coupling is left out, which can move the gradients at and beside Au and In. In our tests it moved some heavy elements' by next to nothing, and Bi's in Bi₂Se₃ by over half.", "The line was fitted to shifts from −1.47 to +2.45 mm/s, so one outside that range may be further off."], "values": {"sites": {"Au": {"isomer_shift_mm_per_s": null, "quadrupole_splitting_mm_per_s": -0.71, "Vzz_1e21_V_per_m2": -6.72, "asymmetry": 0, "Vzz_axis": "along c (towards a neighbouring Y)"}}}, "structure": {"cell": {"a": 5.046, "c": 6.218}, "sites": [["Y", "2c", "1/3", "2/3", 0.25], ["Au", "2d", "1/3", "2/3", 0.75], ["In", "2a", 0, 0, 0]], "relaxed_in": "r²SCAN", "starting_structure": "a calculated one from the Alexandria database"}, "ground_state": {"method": "r²SCAN", "program": "dft", "energy_above_hull_meV_per_atom": 79, "magnetic_order": "none"}, "notes_on_the_results": {"notes": ["The parameters are for atoms at rest. Velocities are for the γ ray of 77.3 keV. The splitting has the sign of eQVzz, for the ground level's tabulated quadrupole moment Q of +547 mb (Stone, IAEA, INDC(NDS)-0833, 2021).", "At Au the isomer shift comes out as +5.96 mm/s.", "At Au, a coarser mesh of k-points changes the quadrupole splitting by 0.04 mm/s.", "By Löwdin's projections in the DFT code, Au's d orbitals hold 9.58 electrons, and dxy + dx²−y² − (dxz + dyz)/2 − dz² is −0.02, with z along the axis of Vzz. These counts move charge from anions to cations, so they compare only between sites with like neighbours, and to about 0.03 electron. A positive imbalance makes Vzz more positive, but uneven p orbitals, which aren't counted, often outweigh it.", "The isomer shift is against a source in Pt, from the density at the nucleus by a straight line that is fitted to the measured shifts of 12 sites. It misses those by nearly a fifth of their range, so the shift isn't given as a value.", "The remaining notes are on the crystal's structure and ground state.", "The crystal lies 79 meV per atom above another structure of this formula, a measured one (COD 1510198) in space group P-62m."]}, "run_times": {"this_property": ["r²SCAN single point with electric field gradients (6 atoms, 3,328 k-points): 56 s on 4 vCPUs (Intel Xeon).", "r²SCAN single point with electric field gradients on a coarser k-mesh as a check (6 atoms, 1,690 k-points): 19 s on 4 vCPUs (Intel Xeon).", "r²SCAN single point (6 atoms, 800 k-points): 26 s on 4 vCPUs (Intel Xeon).", "Together these used 6.7 vCPU-minutes."]}}